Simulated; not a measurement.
{"formula": "CuBSe2", "space_group": "C2/m", "property": "surface energy and work function", "of": {"face": "(1 1 0)", "termination": "half a plane of Cu, with B at 0.23 Å beneath it as cut"}, "method": {"name": "r²SCAN on a slab", "program": "dft", "known_error": "In our r²SCAN tests, work functions were 0.2 eV too low on average and up to 0.7 (37 faces of 16 crystals), and five elements' mean surface energies within 21% of measurement; compounds' are untested."}, "notes": ["The surface stress is rough: in our test on one face of a metal, it went from 0.8 to 1.9 N/m with the mesh and the thickness.", "The cut leaves half of one plane on each side, and a face that ends in a whole plane can have very different values.", "The slab is bare and stoichiometric. A learned potential (PET-OMat) chose its cut and starting positions, from which r²SCAN relaxed it. A reconstruction may have been missed, and no other thickness was tried.", "The remaining notes are on the crystal's structure and ground state.", "r²SCAN puts Cu's and Ag's filled d levels too high, so such a compound's gap is typically 0.6 to 1.1 eV too narrow, and can close."], "caution": "Some of these results are doubtful; see the notes after them.", "structure": {"cell": {"a": 10.091, "b": 7.264, "c": 4.068, "beta": 95.25}, "sites": [["Cu", "4e", 0.25, 0.25, 0], ["B", "4i", 0.0398, 0, 0.3288], ["Se", "4g", 0, 0.2218, 0], ["Se", "4i", 0.2452, 0, 0.3774]], "relaxed_in": "r²SCAN", "starting_structure": "a calculated one from the Alexandria database", "slab": {"atoms": 48, "thickness_A": 17.7, "surface_cell": {"a": 7.17, "b": 7.68, "gamma": 113.7}}}, "values": {"surface_energy_J_per_m2": 0.33, "work_function_eV": 5.14, "tensile_surface_stress_averaged_over_directions_N_per_m": 0.5, "outer_atoms_move_out_from_slab_middle_A": {"Cu": -1.92}}, "ground_state": {"method": "r²SCAN", "program": "dft", "energy_above_hull_meV_per_atom": 99, "magnetic_order": "none"}, "notes_on_the_results": {"notes": ["Relaxing moves Cu atoms by up to 1.9 Å, so the values are of a face that has rearranged, and may no longer end as it was cut.", "The atoms of so soft a crystal can stay where the learned potential left them, with forces under the limit, so the outer atoms' moves are unsure.", "The cut breaks 7.9 B–Se (2.11 Å), 7.9 Cu–Se (2.38 to 2.53 Å) and 4.0 B–B (1.67 Å) bonds per nm², besides 4.0 Cu–Se (3.11 Å) contacts, for the two new faces together.", "Another cut of this face gives 0.3 J/m².", "The remaining notes are on the crystal's structure and ground state.", "Another structure of this formula, one from the Materials Project in space group I-42d, lies 57 meV per atom below the crystal."]}, "run_times": {"this_property": ["The learned potential PET-OMat, first guess at the structure, which DFT may not use (8 atoms): 10 s on 4 vCPUs (AMD EPYC).", "The learned potential PET-OMat, screening and relaxations of candidate slabs, 3 runs (at most 112 atoms): from 86 s (1 face) to 5.1 min (13 faces) on 16 vCPUs, summing to 8.3 min.", "r²SCAN relaxation in a fixed cell, 4 runs (cell with vacuum): from 53 s (32 atoms, 30 k-points, 5 steps) to 3.1 min (48 atoms, 30 k-points, 7 steps) on 16 vCPUs (Intel Xeon), summing to 7.9 min.", "r²SCAN single point, 7 runs: from 15 s (8 atoms, 1,456 k-points) to 3.0 min (24 atoms, 112 k-points, cell with vacuum) on 16 vCPUs, summing to 9.8 min.", "Together these used 6.9 vCPU-hours.", "These runs were for 4 cuts of its faces together."]}}